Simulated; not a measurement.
{"formula": "Mg4Pd5Ga", "space_group": "P4/mmm", "property": "plasma frequency and Fermi velocity", "method": {"name": "r²SCAN", "program": "The DFT code and BoltzTraP2 26.3.1", "known_error": "In our tests on 28 metals, its plasma frequencies missed the measured ones by 13% in the median and were mostly too high, most of all in the magnets Fe and FeSn, at 1.7 and 2.6 times the measured."}, "notes": ["BoltzTraP2 interpolated the bands from 16082 irreducible k-points. The sums over the Fermi surface are at 300 K, without spin–orbit coupling. The plasma frequency is Drude's, unscreened. All electrons are taken to have one mean free path λ, which isn't calculated. Correlations that make electrons heavier are left out."], "structure": {"cell": {"a": 3.078, "c": 16.317}, "sites": [["Mg", "2g", 0, 0, 0.1019], ["Mg", "2g", 0, 0, 0.3043], ["Pd", "1c", 0.5, 0.5, 0], ["Pd", "2h", 0.5, 0.5, 0.2037], ["Pd", "2h", 0.5, 0.5, 0.4102], ["Ga", "1b", 0, 0, 0.5]], "relaxed_in": "r²SCAN", "starting_structure": "a calculated one from the Alexandria database"}, "values": {"plasma_frequency_eV": 6.59, "rms_fermi_velocity_1e5_m_per_s": 8.16, "resistivity_times_mean_free_path_1e-16_ohm_m2": 10.3, "lowest_plasma_frequency_eV": 6.58, "highest_plasma_frequency_eV": 6.61, "resistivity_times_mean_free_path_along_best_axis_1e-16_ohm_m2": 9.68, "resistivity_times_mean_free_path_along_worst_axis_1e-16_ohm_m2": 11.7}, "ground_state": {"method": "r²SCAN", "program": "dft", "energy_above_hull_meV_per_atom": 15, "magnetic_order": "none"}, "notes_on_the_results": {"notes": ["The plasma frequency is 6.58 eV in the ab plane and 6.61 along c, with a root mean square of 6.59. On their own k-mesh, these sums have 0.39 states per eV and atom at the Fermi level.", "The resistivity times λ is 9.68 × 10⁻¹⁶ Ω m² in the ab plane and 11.7 along c, with a harmonic mean of 10.3."]}, "run_times": {"this_property": ["r²SCAN single point with band energies (10 atoms, 324 k-points, bands at 63 k-points): 20 s on 4 vCPUs (AMD EPYC).", "r²SCAN single point with band energies, 30 runs (10 atoms, 324 k-points): from 12 s (bands at 144 k-points) to 32 s (bands at 1,188 k-points) on 16 vCPUs (AMD EPYC), summing to 11 min.", "BoltzTraP2, band interpolation and Boltzmann transport, 5 runs (10 atoms, 9 bands): from 16 s (144 irreducible k-points) to 67 s (2,189 irreducible k-points) on 4 vCPUs (AMD EPYC), summing to 2.5 min.", "BoltzTraP2, band interpolation and Boltzmann transport, 2 runs (10 atoms, 9 bands): 3.5 min (5,940 irreducible k-points) and 26 min (16,082 irreducible k-points) on 32 vCPUs (AMD EPYC).", "Together these used 19 vCPU-hours."]}}